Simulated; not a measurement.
{"formula": "RbEuBr3", "space_group": "I4/mcm", "property": "band gap", "method": {"name": "HSE06, without phonons or spin–orbit coupling", "program": "our DFT code", "known_error": "In our tests on three rock-salt chalcogenides of divalent europium, HSE06's gap was 1 to 1.5 eV narrower than the measured one, and we have no test on its other compounds."}, "notes": ["With divalent europium this gap depends on the code: VASP's is usually about 0.3 eV narrower than our DFT code's.", "HSE06 with spin–orbit coupling isn't set up here for magnets.", "The remaining notes are on the crystal's structure and ground state.", "r²SCAN can make the volume of a compound of divalent Eu 5% too small.", "r²SCAN puts europium's filled 4f states too high, so the real gap may be much wider than r²SCAN's.", "r²SCAN+rVV10 can choose the wrong magnetic order, or give one to a crystal that really has none."], "caution": "The crystal's structure or ground state is in some doubt; see the notes after the results.", "values": {"band_gap_eV": 2.94, "gap_type": "direct", "valence_top_at": "Γ", "conduction_bottom_at": "Γ", "least_direct_gap_eV": 2.94, "band_gap_with_spin_orbit_eV": null}, "structure": {"cell": {"a": 7.978, "c": 11.872}, "sites": [["Rb", "4b", 0, 0.5, 0.25], ["Eu", "4c", 0, 0, 0], ["Br", "4a", 0, 0, 0.25], ["Br", "8h", 0.1701, 0.6701, 0]], "relaxed_in": "r²SCAN+rVV10", "starting_structure": "a calculated one, made by putting other elements into a structure from the Materials Project or the Crystallography Open Database and relaxing it with the learned potential PET-OMat"}, "ground_state": {"method": "r²SCAN+rVV10", "program": "our DFT code", "energy_above_hull_meV_per_atom": 51, "band_gap_eV": 0.96, "magnetic_order": "ferromagnetic", "kind_of_order_is_decided_in_this_method": false}, "notes_on_the_results": {"notes": ["Both edges belong to the majority spin.", "The remaining notes are on the crystal's structure and ground state.", "Another structure of this formula, one built by analogy with a form of RbCaBr₃, in space group Pnma, lies 20 meV per atom below the crystal.", "The magnetic order is undecided, since the lowest states are too close to rank with confidence.", "The gap depends on the order: in r²SCAN+rVV10 and on the same k-points, another state, with opposed spins and no net moment, has a gap that is 0.06 eV wider."]}, "run_times": {"this_property": ["Our DFT code, HSE06 single point with band energies (10 atoms, 3×3×3 k-mesh, bands at 4 k-points, spin-polarised): 31 s on 16 vCPUs (Intel Xeon)."]}}